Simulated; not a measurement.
{"formula": "Ca2HfMoO6", "space_group": "P2_1/c", "property": "lattice thermal conductivity", "of": {"temperature_K": 300}, "method": {"name": "the phonons' Boltzmann equation with three-phonon, four-phonon and isotope scattering but none by spins, and wave-like tunnelling between branches, on forces from r²SCAN+U", "program": "The DFT code, phono3py 4.13 and FourPhonon 1.3, with our own scripts for the force constants", "known_error": "Our test against measurement left out runs that failed such a check."}, "notes": ["The crystal is taken as perfectly ordered, and any mixing of its elements on one kind of site, as in a solid solution, would usually lower the conductivity, and greatly if their masses differ widely.", "Wavevectors q are in the reciprocal axes of the conventional cell.", "The values leave out spin–orbit coupling.", "The remaining notes are on the crystal's structure and ground state.", "The gap in r²SCAN+U may be too narrow, but a U on Mo or W can also open a gap in a crystal that is really a metal.", "r²SCAN+U can choose the wrong magnetic order, or give one to a crystal that really has none."], "caution": "Some of these results are doubtful; see the notes after them.", "values": {"conductivity_W_per_m_K": null}, "structure": {"cell": {"a": 5.532, "b": 5.695, "c": 9.623, "beta": 125.35}, "sites": [["Ca", "4e", 0.2651, 0.0512, 0.7493], ["Hf", "2a", 0, 0, 0], ["Mo", "2d", 0.5, 0, 0.5], ["O", "4e", 0.1538, 0.0337, 0.2541], ["O", "4e", 0.2551, 0.7063, 0.0563], ["O", "4e", 0.3553, 0.2087, 0.0521]], "relaxed_in": "r²SCAN+U (U = 2.7 eV on Mo)", "starting_structure": "a calculated one from the Alexandria database"}, "ground_state": {"method": "r²SCAN+U", "program": "dft", "energy_above_hull_meV_per_atom": 10, "magnetic_order": "antiferromagnetic"}, "notes_on_the_results": {"notes": ["The conductivity isn't settled, since the fitted force constants miss the cubic forces by 43.2%, where the limit is 25%. That is a failure of the fit, which in a magnet or a metal can come of the electrons changing their state as the atoms move.", "The solution itself came to 6.20 W/(m K), as a mean over directions. That and the figures below may be far off, and count as no values. The force constants were fitted to the forces in 36 randomly displaced supercells, with Born charges found by perturbation theory with PBEsol+U, on the crystal as relaxed in that, with a U of 4.38 eV on Mo.", "By direction, the solution came to 5.71 W/(m K) along a, 5.69 along b and 6.22 along c, and its principal values are 5.55, 5.69 and 7.35. The lowest lies 17° from a.", "The forces are those of the antiferromagnetic state that was calculated, at 0 K. Its spins or orbitals then have less symmetry than the crystal, so the fit averages the force constants over their domains, and misses the harmonic forces by 1.0%. Heat that the spins carry is left out, and so is their scattering of phonons. That scattering would lower the lattice's part, above all where the spins are disordered. In our test at 300 K, MnF₂, MnO and MnTe, and NiO and Fe₂O₃ with a U, came out at 0.7 to 1.4 times their measured conductivities, but Cr₂O₃ at 3.4 times.", "The heat capacity is 2.68 MJ/(m³ K). In displacements as large as classical thermal motion's, the cubic forces are 17% of the harmonic ones. The strongest bonds set that figure, which says little of a loosely held atom. Over all the modes, most of which carry little heat, the phonons' widths are on average 1.8% of their frequencies. Four-phonon collisions make 4% of the scattering of those that carry the heat.", "Half of the heat is carried by phonons below 69 cm⁻¹, and nine tenths below 198, in a spectrum that reaches 795. Half is carried by free paths of over 43 nm, in modes that hold 0.61% of the heat capacity. Half is carried by phonons that are faster than 3.2 km/s, and half by those that live longer than 9.9 ps. These medians follow whichever modes still carry the heat, so more scattering can raise them.", "By frequency, in steps of 50 cm⁻¹ from zero, the shares of the heat are 24, 49, 12, 5, 4 and 3%, with 4% above 300. By branch, counted from the lowest at each wavevector, the first 6 carry 23, 24, 25, 5, 4 and 2%, and the other 54 together 18%.", "These are the 8 modes with the largest shares of the heat on this mesh of 315 wavevectors, each with its number of equivalent wavevectors, its frequency, speed and lifetime, and their joint share: branch 3 at q = (0, 1/7, 0), ×2, 59 cm⁻¹, 6.7 km/s, 25 ps, 4.2%; branch 3 at q = (1/9, 0, −2/9), ×2, 53 cm⁻¹, 6.1 km/s, 31 ps, 3.8%; branch 3 at q = (1/9, 0, −1/45), ×2, 50 cm⁻¹, 6.2 km/s, 27 ps, 3.2%; branch 3 at q = (0, 0, 1/5), ×2, 62 cm⁻¹, 7.0 km/s, 19 ps, 3.1%; branch 3 at q = (0, 1/7, 1/5), ×4, 82 cm⁻¹, 6.1 km/s, 13 ps, 2.9%; branch 2 at q = (1/9, 0, −1/45), ×2, 31 cm⁻¹, 4.3 km/s, 47 ps, 2.7%; branch 1 at q = (0, 0, 1/5), ×2, 30 cm⁻¹, 3.4 km/s, 65 ps, 2.5%; branch 3 at q = (1/9, 1/7, −1/45), ×4, 79 cm⁻¹, 6.4 km/s, 9.8 ps, 2.3%. The modes nearest Γ also stand for the longer waves that the mesh misses, so their shares, and those of the lowest frequencies, depend on the mesh.", "It would be 4% higher without four-phonon scattering, 1% higher with one isotope of each element, and the same by relaxation times. Tunnelling between modes gives 8% of it, or 0.49 W/(m K), which is left out of the shares of the heat above. Our own correction for the longest sound waves, which phono3py's mesh samples poorly, gives 16% of the conductivity. In grains of 100 nm, whose walls scatter every phonon, it is 4.21 W/(m K), or 68% as much. That includes 0.49 W/(m K) of tunnelling, which was calculated again with the walls' scattering added to the modes' widths. Of the heat in those grains, tunnelling aside, half is carried below 85 cm⁻¹ and nine tenths below 243, and the lowest three branches carry 59%. With tunnelling, the conductivity within such a grain is 4.07 W/(m K) along a, 3.91 along b and 4.16 along c. Tunnelling isn't calculated again for the mean values without four-phonon scattering and with one isotope of each element, but is held at 0.49 W/(m K).", "By the fitted force constants, the lowest optical mode at Γ is 89 cm⁻¹, moving the atoms mostly along a, with 56% of its kinetic energy on Hf, 17% on O, 17% on Mo and 10% on Ca; and the lowest mode of the waves that double the cell, at q = (0, 0, 1/2), is 66 cm⁻¹, moving the atoms mostly along a, with 49% of its kinetic energy on Hf, 20% on Mo, 16% on O and 14% on Ca. A mode can be low because its atoms are heavy, so these shares needn't show which atom is held most loosely.", "A separate calculation of its harmonic spectrum, by frozen waves, found no imaginary mode at its own wavevectors."]}, "run_times": {"this_property": ["Drawing of randomly displaced supercells: 3 s on 4 vCPUs (AMD EPYC).", "r²SCAN+U single point, 39 runs (spin-polarised): from 1.8 min (120 atoms, 2×2×2 k-mesh) to 41 min (200 atoms, 6 k-points) on 16 vCPUs (AMD EPYC), summing to 5.9 h.", "r²SCAN+U single point (200 atoms, 12 k-points, spin-polarised): 46 min on 32 vCPUs (AMD EPYC).", "PBEsol+U single point, 2 runs (40 atoms, 16 k-points, spin-polarised): 42 to 67 s each on 4 vCPUs (AMD EPYC).", "PBEsol+U single point (40 atoms, 90 k-points, spin-polarised): 62 s on 16 vCPUs (AMD EPYC).", "PBEsol+U search for the lowest filling of the orbitals (40 atoms, 6 k-points, spin-polarised, light settings): 5.3 min on 4 vCPUs (AMD EPYC).", "PBEsol+U relaxation (40 atoms, 16 k-points, spin-polarised, 7 steps): 35 s on 16 vCPUs (AMD EPYC).", "PBEsol+U single point with band energies, 3 runs (40 atoms, 90 k-points, spin-polarised): from 1.7 min (bands at 49 k-points) to 2.6 min (bands at 75 k-points) on 16 vCPUs (AMD EPYC), summing to 6.4 min.", "PBEsol+U DFPT permittivity and Born charges with their ground state (40 atoms, 36 k-points, further k-points of its own for the field's response, spin-polarised): 5.1 min on 16 vCPUs (AMD EPYC).", "phono3py and FourPhonon, phonon Boltzmann transport with three-phonon scattering and randomly sampled four-phonon processes, after a fit of force constants to given forces (20 atoms, 315 three-phonon q-points): 5.3 min on 16 vCPUs (AMD EPYC).", "Together these used 124 vCPU-hours."]}}